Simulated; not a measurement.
{"formula": "Fe3Ni4Al", "space_group": "I4/mmm", "property": "plasma frequency and Fermi velocity", "method": {"name": "r²SCAN", "program": "The DFT code and BoltzTraP2 26.3.1", "known_error": "In our tests on 28 metals, its plasma frequencies missed the measured ones by 13% in the median and were mostly too high, most of all in the magnets Fe and FeSn, at 1.7 and 2.6 times the measured."}, "notes": ["BoltzTraP2 interpolated the bands from 1368 irreducible k-points. The sums over the Fermi surface are at 300 K, without spin–orbit coupling. The plasma frequency is Drude's, unscreened. All electrons are taken to have one mean free path λ, which isn't calculated. Correlations that make electrons heavier are left out.", "These are the figures of the magnetic order that is given, and can change much with that order.", "The remaining notes are on the crystal's structure and ground state.", "r²SCAN puts the magnetic metals Cr, Fe and Co too low in energy beside many of their compounds, so one that has been made can seem unstable, most of all where that element is among its competing phases.", "r²SCAN can give a metal moments that are too large, or that the real one lacks, and can choose the wrong order."], "values": {"plasma_frequency_eV": 6.04, "rms_fermi_velocity_1e5_m_per_s": 5.84, "resistivity_times_mean_free_path_1e-16_ohm_m2": 9.26, "lowest_plasma_frequency_eV": 6.01, "highest_plasma_frequency_eV": 6.11, "resistivity_times_mean_free_path_along_best_axis_1e-16_ohm_m2": 9.01, "resistivity_times_mean_free_path_along_worst_axis_1e-16_ohm_m2": 9.8, "spin_polarisation_of_current_percent": 61}, "structure": {"cell": {"a": 3.636, "c": 13.785}, "sites": [["Fe", "2a", 0, 0, 0], ["Fe", "4e", 0, 0, 0.2519], ["Ni", "8g", 0, 0.5, 0.1233], ["Al", "2b", 0, 0, 0.5]], "relaxed_in": "r²SCAN", "starting_structure": "a calculated one from the Alexandria database"}, "ground_state": {"method": "r²SCAN", "program": "dft", "energy_above_hull_meV_per_atom": 39, "magnetic_order": "ferromagnetic"}, "notes_on_the_results": {"notes": ["The plasma frequency is 6.01 eV in the ab plane and 6.11 along c, with a root mean square of 6.04.", "The resistivity times λ is 9.01 × 10⁻¹⁶ Ω m² in the ab plane and 9.80 along c, with a harmonic mean of 9.26.", "The mean plasma frequency is 5.41 eV for the majority spin and 2.68 eV for the minority spin, which add in squares. In these sums the two spins have 0.15 and 0.31 states per eV and atom, with root-mean-square velocities of 9.11 and 3.16 × 10⁵ m/s. With one relaxation time, the current's spin polarisation is 61%, in favour of the majority spin."]}, "run_times": {"this_property": ["r²SCAN single point with band energies, 10 runs (8 atoms, 1,125 k-points, spin-polarised): from 13 s (bands at 87 k-points) to 24 s (bands at 320 k-points) on 16 vCPUs (AMD EPYC), summing to 3.1 min.", "BoltzTraP2, band interpolation and Boltzmann transport, 4 runs (8 atoms, 13 bands): from 28 s (87 irreducible k-points) to 44 s (1,368 irreducible k-points) on 4 vCPUs (AMD EPYC), summing to 2.4 min.", "Together these used 60 vCPU-minutes."]}}